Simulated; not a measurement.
{"formula": "La3CO2", "space_group": "Fddd", "property": "relaxed structure and formation energy", "method": {"name": "r²SCAN", "program": "dft", "known_error": "On oxides and halides in our tests, it missed measured formation enthalpies by 0.07 eV per atom and volumes by 1% on average. Its competing phases and elements may have used any of our builds. Put on one zero, their energies agreed within 0.13 meV per atom in nine of ten, but about one magnetic run in fifty ended in another state."}, "notes": ["A learned potential took the relaxation's first steps, and DFT finished it. No distortion of lower symmetry was looked for, except any that an order of spins or orbitals brings, so the crystal may be unstable against one.", "The hull is built from a list of measured and predicted phases of these elements, in the same method. Most of those were relaxed by a learned potential and then loosely by DFT, which in a few left the potential's cell as it was.", "The states at the Fermi level are averaged over about 0.1 eV.", "A label such as La1 counts that element's sites, in the structure's order.", "The formation energy is relative to double hcp La, graphite and O₂ molecules."], "structure": {"origin_choice": 2, "cell": {"a": 7.443, "b": 10.568, "c": 22.495}, "sites": [["La", "16e", 0.3722, 0.125, 0.125], ["La", "32h", 0.1239, 0.3745, 0.2087], ["C", "16g", 0.125, 0.125, 0.0424], ["O", "16g", 0.125, 0.125, 0.3722], ["O", "16g", 0.125, 0.125, 0.5376]], "relaxed_in": "r²SCAN", "before_relaxation": {"source": "a guess, made by putting other elements into another crystal's structure, and relaxing or resizing it with learned potentials", "space_group": "Fddd", "origin_choice": 2, "cell": {"a": 7.427, "b": 10.529, "c": 22.369}, "sites": [["La", "16e", 0.3704, 0.125, 0.125], ["La", "32h", 0.1232, 0.373, 0.2094], ["C", "16g", 0.125, 0.125, 0.0422], ["O", "16g", 0.125, 0.125, 0.3717], ["O", "16g", 0.125, 0.125, 0.5387]]}}, "values": {"formation_energy_eV_per_atom": -2.17, "energy_above_hull_meV_per_atom": 0, "cohesive_energy_eV_per_atom": 6.35, "band_gap_eV": 0.0, "states_at_fermi_level_per_eV_per_atom": 0.24, "unenhanced_sommerfeld_coefficient_mJ_per_K2_per_mol_of_atoms": 0.57, "density_g_per_cm3": 6.92, "volume_Å3_per_atom": 18.43, "magnetic_order": "none", "dimensions_of_bonding": 3, "is_polar": false, "nearest_neighbours_Å": {"La–O": 2.58, "La–C": 2.61}, "neighbours": {"La1": "2 C at 2.61 Å and 4 O (2 at 2.64 and 2 at 2.72 Å) [LaC₂O₄ octahedron]", "La2": "4 O at 2.58 to 2.70 Å and 2 C at 2.64 Å [LaO₄C₂ octahedron]", "C": "6 La (2 at 2.61 and 4 at 2.64 Å)", "O1": "6 La (2 at 2.60, 2 at 2.64 and 2 at 2.70 Å)", "O2": "6 La (2 at 2.58, 2 at 2.65 and 2 at 2.72 Å)"}, "shortest_distances_of_other_pairs_Å": {"La–La": 3.68}, "lowest_mixture_of_other_formulas": [{"formula": "La6CO5", "space_group": "C2/m", "share_of_atoms": 0.8, "formation_energy_eV_per_atom": -2.635, "structure_is_by_analogy": true}, {"formula": "LaC", "space_group": "P-1", "share_of_atoms": 0.2, "formation_energy_eV_per_atom": -0.287, "structure_is_from": "Alexandria"}], "energy_above_that_mixture_meV_per_atom": -5}, "notes_on_the_results": {"notes": ["Through its 2 C and 4 O, each La shares edges with 12 La, and corners with 6 La (La–C/O–La 176 to 180°).", "Another structure of this formula, one from Alexandria in space group Immm, lies 2 meV per atom above the crystal, which counts as a tie, and has nearly the same volume.", "The relaxed crystal is itself among the listed phases, one built by analogy with a form of Pr₃CO₂.", "No lower state came from starting with parallel spins."]}, "run_times": {"relaxation_and_ground_state": ["The learned potential PET-MAD, first guess at the structure, which DFT may not use (24 atoms): 16 s on 4 vCPUs (AMD EPYC).", "r²SCAN single point (24 atoms, 24 k-points, spin-polarised): 37 s on 4 vCPUs (AMD EPYC).", "r²SCAN single point, 4 runs (24 atoms): from 11 s (96 k-points, light settings) to 26 s (240 k-points) on 16 vCPUs (AMD EPYC), summing to 76 s.", "r²SCAN relaxation (24 atoms, 96 k-points, 5 steps): 22 s on 16 vCPUs (AMD EPYC).", "r²SCAN single point with band energies (24 atoms, 96 k-points, bands at 120 k-points): 40 s on 16 vCPUs (AMD EPYC).", "Together these used 40 vCPU-minutes."]}}